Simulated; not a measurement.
{"formula": "SrBi2SnO6", "space_group": "R3", "property": "Mössbauer parameters", "of": {"nucleus": "119Sn"}, "method": {"name": "r²SCAN", "program": "dft", "known_error": "In our tests its isomer shifts missed 27 measured ones by 0.12 mm/s on average, and its splittings were typically a quarter off, and too large for tin(II)."}, "notes": ["The parameters are for atoms at rest. Velocities are for the γ ray of 23.87 keV. The splitting has the sign of eQVzz, for the excited level's tabulated quadrupole moment Q of −132 mb (Stone, IAEA, INDC(NDS)-0833, 2021).", "The isomer shift is against CaSnO₃ or SnO₂, from the density at the nucleus by a straight line that is fitted to the measured shifts of 27 sites. How well it ranks similar crystals hasn't been tested.", "Spin–orbit coupling is left out, which can move the gradients at and beside Bi and Sn. In our tests it moved some heavy elements' by next to nothing, and Bi's in Bi₂Se₃ by over half.", "The remaining notes are on the crystal's structure and ground state.", "With spin–orbit coupling a gap in r²SCAN is usually too narrow, so it needn't be nearer the real one than the gap without."], "structure": {"cell": {"a": 6.002, "c": 15.032}, "sites": [["Sr", "3a", 0, 0, 0], ["Bi", "3a", 0, 0, 0.2215], ["Bi", "3a", 0, 0, 0.7227], ["Sn", "3a", 0, 0, 0.5153], ["O", "9b", 0.0041, 0.4045, 0.7881], ["O", "9b", 0.0768, 0.6665, 0.281]], "relaxed_in": "r²SCAN", "starting_structure": "a calculated one from the Alexandria database"}, "values": {"sites": {"Sn": {"isomer_shift_mm_per_s": 0.26, "quadrupole_splitting_mm_per_s": -0.26, "Vzz_1e21_V_per_m2": 3.18, "asymmetry": 0, "Vzz_axis": "along c"}}}, "ground_state": {"method": "r²SCAN", "program": "dft", "energy_above_hull_meV_per_atom": 87, "magnetic_order": "none"}, "notes_on_the_results": {"notes": ["By Löwdin's projections, Sn's valence shell holds 0.87 s and 1.49 p electrons, of which the p orbital along the axis of Vzz holds 0.49 electrons, and the two across it 0.50 each on average. These counts move charge from anions to cations, so they compare only between sites with like neighbours, and to about 0.03 electron. In our tests an imbalance of under 0.2 electron followed the gradient poorly. In a few test crystals an s electron was worth about +3.6 mm/s of shift, and a p electron −0.4.", "The remaining notes are on the crystal's structure and ground state.", "Without spin–orbit coupling, a wide gap in r²SCAN of an oxide of Bi is typically within about 10% of the measured edge of absorption."]}, "run_times": {"this_property": ["r²SCAN single point with electric field gradients (10 atoms, 6×6×6 k-mesh): 13 s on 4 vCPUs (AMD EPYC).", "r²SCAN single point (10 atoms, 6×6×6 k-mesh): 17 s on 4 vCPUs (AMD EPYC).", "Together these used 2.0 vCPU-minutes."]}}